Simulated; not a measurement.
{"formula": "CuMgVO4", "space_group": "Cmcm", "property": "point defect", "of": {"defect": "Fe on Mg's site"}, "method": {"name": "HSE06 supercell at one k-point, with the atoms held where r²SCAN left them after a search in PBEsol, and corrected for its size", "program": "VASP 6.6.1, with our DFT code for the band gap and the permittivities, and pydefect 0.10.1 for the correction", "known_error": "Twelve levels of V to Ni in five semiconductors, none an oxide or halide, lay 0.2 eV too near the valence band on average and up to 0.75."}, "notes": ["Charges from +2 to −2 were calculated, in a supercell of 84 atoms whose images lie 9.6 Å apart. There, at one mean-value k-point, away from Γ, VASP relaxed 25 defect structures with PBEsol, and then, with r²SCAN, the best at each charge that the defect held. A relaxation stops, often at its first step in the second functional, once it is predicted to gain under 4 meV more in the first or 8 meV in the second, and that gain is counted. One that runs out of steps may have up to 50 meV left. The size correction (after Kumagai and Oba) uses a static permittivity of 9.6 to 16.5 by axis.", "Where Fe has a partly filled d or f shell, its levels are less sure, since its structures and spins come from semilocal functionals, and a hybrid too can misplace such a shell.", "An electron that might trap itself beside it wasn't sought. Only the nearest neighbours are listed, so longer bonds may be left out.", "The remaining notes are on the crystal's structure and ground state.", "r²SCAN binds monovalent Cu in oxides too weakly against divalent Cu and the metal, by about 0.1 eV for each Cu atom in our test against measurement. So it makes Cu₂O unstable against CuO and Cu, though the real one is stable.", "r²SCAN puts Cu's and Ag's filled d levels too high, so such a compound's gap is typically 0.8 to 1.5 eV too narrow, and can close."], "caution": "Some of these results are doubtful; see the notes after them.", "structure": {"cell": {"a": 5.7, "b": 8.624, "c": 6.246}, "sites": [["Cu", "4c", 0, 0.3362, 0.25], ["Mg", "4a", 0, 0, 0], ["V", "4c", 0, 0.6436, 0.25], ["O", "8f", 0, 0.2412, 0.5299], ["O", "8g", 0.2479, 0.0231, 0.25]], "relaxed_in": "r²SCAN", "starting_structure": "a calculated one from the Materials Project"}, "values": {"host_band_gap_eV": 2.64, "stable_charges": [1, 0, -1], "transition_levels": [{"charges": "+1/0", "above_valence_band_eV": 0.7, "below_conduction_band_eV": 1.94}, {"charges": "0/-1", "above_valence_band_eV": 2.32, "below_conduction_band_eV": 0.32}]}, "ground_state": {"method": "r²SCAN", "program": "our DFT code", "energy_above_hull_meV_per_atom": 19, "magnetic_order": "none"}, "notes_on_the_results": {"notes": ["VASP then ran HSE06 on three of the defect's structures and on the perfect cell, with the atoms held. Those are the states that were stable in r²SCAN or might become so, with any other spin that lay lowest in PBEsol but that neither of the two could hold, and the hybrid hasn't tested any other charge. The valence-band top is the perfect cell's highest level, moved by r²SCAN's step from its k-point to the true top, and the gap of 2.6 eV is HSE06's by our DFT code.", "As the Fermi level rises through the gap, the defect's charge goes from +1 to 0, then −1. (+1/0) lies 0.70 eV above the valence-band top and 1.94 eV below the conduction-band bottom. (0/−1) lies 2.32 eV above the valence-band top and 0.32 eV below the conduction-band bottom.", "Counting from the valence-band top, the study from r²SCAN's energies, in the same gap, has (+1/0) at 1.17 eV; (0/−1) at 2.31 eV.", "At a charge of 0, with four unpaired electrons and 94% of the atoms' spin on one Fe, it has 6 O at 2.06 to 2.12 Å, where Mg had 6 O at 2.09 to 2.12 Å. At a charge of −1, with three unpaired electrons and 76% of the atoms' spin on one Fe, it has 6 O at 2.03 to 2.11 Å, where Mg had 6 O at 2.09 to 2.12 Å. At a charge of +1, with five unpaired electrons and 86% of the atoms' spin on one Fe, it has 6 O at 2.01 to 2.06 Å, where Mg had 6 O at 2.09 to 2.12 Å.", "At a charge of −1, HSE06 leaves a force of 2.7 eV/Å, net of any in the perfect cell, on an atom, so that state might gain up to some tenths of an eV by relaxing.", "In the study in r²SCAN, the last electron at a charge of −1 is bound hardly more deeply, if at all, than one that traps itself in the perfect crystal, which gains 0.24 eV with its self-interaction avoided. So it may belong or pass to the host, and that charge may not be stable. In such a compound of V, HSE06's gap may be too wide as well as too narrow, and the levels' depths err with it."]}, "run_times": {"this_property": ["Our DFT code, r²SCAN single point (14 atoms, 60 k-points): 9 s on 4 vCPUs (AMD EPYC).", "Our DFT code, HSE06 single point with band energies (14 atoms, 180 k-points, bands at 3 k-points): 1.7 min on 16 vCPUs (AMD EPYC).", "Our DFT code, r²SCAN single point with band energies (14 atoms, 180 k-points, bands at 4 k-points): 14 s on 4 vCPUs (AMD EPYC).", "Our DFT code, r²SCAN DFPT Γ-point phonons, permittivity and Born charges with their ground state (14 atoms, 128 k-points, further k-points of its own for the field's response): 36 s on 16 vCPUs (AMD EPYC).", "pydefect, finite-size charge corrections, 28 runs: 2 to 3 s each on 4 vCPUs, summing to 64 s.", "Its runs, timed or not, include those on the perfect crystal, and the semilocal search for the defect's structures."]}}